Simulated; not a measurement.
{"formula": "AgCoIrF6", "space_group": "P-31c", "property": "lattice thermal conductivity", "of": {"temperature_K": 600}, "method": {"name": "the phonons' Boltzmann equation with three-phonon, four-phonon and isotope scattering but none by spins, and wave-like tunnelling between branches, on forces from r²SCAN+U", "program": "The DFT code, phono3py 4.13 and FourPhonon 1.3, with our own scripts for the force constants", "known_error": "In our tests near 300 K, some in PBEsol, crystals that were too anharmonic for this method or had imaginary modes came out at 0.3 to 4 times the measured value."}, "notes": ["Co and Ir are ordered here on sites with like surroundings, over which a real sample may mix them at random. The conductivity is the ordered model's. Scattering by disorder is left out, so the disordered alloy's may be several times lower, above all where it mixes unlike masses.", "The forces are those of the antiferromagnetic state that was calculated, at 0 K. Heat that the spins carry is left out, and so is their scattering of phonons. That scattering would lower the lattice's part, above all where the spins are disordered. In our test at 300 K, MnF₂, MnO and MnTe, and NiO and Fe₂O₃ with a U, came out at 0.7 to 1.4 times their measured conductivities, but Cr₂O₃ at 3.4 times.", "Wavevectors q are in the reciprocal axes of the conventional cell.", "The values leave out spin–orbit coupling.", "The remaining notes are on the crystal's structure and ground state.", "In our tests on five chlorides and bromides, the gap in r²SCAN with a U was up to 1.5 eV too narrow. We have tested no fluoride, whose gap may be several eV too narrow.", "With spin–orbit coupling a gap in r²SCAN+U is usually too narrow, so it needn't be nearer the real one than the gap without.", "r²SCAN+U can choose the wrong magnetic order, or give one to a crystal that really has none."], "caution": "Some of these results are doubtful; see the notes after them.", "structure": {"cell": {"a": 5.429, "c": 10.118}, "sites": [["Ag", "2b", 0, 0, 0], ["Co", "2c", "1/3", "2/3", 0.25], ["Ir", "2d", "2/3", "1/3", 0.25], ["F", "12i", 0.005, 0.3572, 0.6478]], "relaxed_in": "r²SCAN+U (U = 2.3 eV on Co)", "starting_structure": "a calculated one from the Alexandria database"}, "values": {"conductivity_W_per_m_K": null}, "ground_state": {"method": "r²SCAN+U", "program": "dft", "energy_above_hull_meV_per_atom": 53, "magnetic_order": "antiferromagnetic", "kind_of_order_is_decided_in_this_method": false}, "notes_on_the_results": {"notes": ["The conductivity isn't settled, since at 600 K the calculated widths of its phonons are on average 8.6% of their frequencies, and we trust this perturbation theory only up to 8%. Without four-phonon scattering, whose calculated rates are unsure once they are so high, the mean width would be 5.5%. The fitted force constants give no imaginary phonon.", "The solution itself came to 1.01 W/(m K), as a mean over directions. That and the figures below may be far off, and count as no values. In our tests, crystals that were too anharmonic mostly came out at 0.4 to 0.9 times their measured conductivities, but CuI at 4 times. The force constants were fitted to the forces in 78 randomly displaced supercells, with Born charges found by perturbation theory with PBEsol+U, on the crystal as relaxed in that, with a U of 3.32 eV on Co.", "By direction, the solution came to 1.22 W/(m K) in the plane of a and b, and 0.57 along c.", "The heat capacity is 2.76 MJ/(m³ K). In displacements as large as classical thermal motion's, the cubic forces are 28% of the harmonic ones. The strongest bonds set that figure, which says little of a loosely held atom. Over all the modes, most of which carry little heat, the phonons' widths are on average 8.6% of their frequencies, and would be 5.5% without four-phonon scattering. Four-phonon collisions make 24% of the scattering of those that carry the heat.", "Half of the heat is carried by phonons below 40 cm⁻¹, and nine tenths below 140, in a spectrum that reaches 524 and whose widest gap runs from 407 to 458. Half is carried by free paths of over 3.7 nm, in modes that hold 1.5% of the heat capacity. Half is carried by phonons that are faster than 1.6 km/s, and half by those that live longer than 2.2 ps. These medians follow whichever modes still carry the heat, so more scattering can raise them. Those figures are of the mean over directions. In the worst one, half of the heat is carried by modes that hold 0.47% of the heat capacity, and the carriers' velocities have a median component that way of 1.2 km/s, and their lifetimes a median of 3.3 ps. In the best, those are 1.0%, 1.3 km/s and 2.1 ps.", "By frequency, in steps of 20 cm⁻¹ from zero, the shares of the heat are 15, 35, 23, 9, 4, 3, 1, 2, 2 and 2%, with 4% above 200. By branch, counted from the lowest at each wavevector, the first 6 carry 14, 18, 25, 9, 7 and 8%, and the other 48 together 20%.", "These are the 8 modes with the largest shares of the heat on this mesh of 405 wavevectors, each with its number of equivalent wavevectors, its frequency, speed and lifetime, and their joint share: branch 3 at q = (1/9, 0, 0), ×6, 32 cm⁻¹, 3.9 km/s, 7.1 ps, 8.2%; branch 3 at q = (1/9, 0, 1/5), ×12, 37 cm⁻¹, 3.4 km/s, 3.0 ps, 4.3%; branch 2 at q = (1/9, 0, 1/5), ×12, 18 cm⁻¹, 1.7 km/s, 9.1 ps, 3.4%; branch 2 at q = (1/9, 0, 0), ×6, 15 cm⁻¹, 1.9 km/s, 10 ps, 2.8%; branch 1 at q = (1/9, 0, 1/5), ×12, 14 cm⁻¹, 1.3 km/s, 12 ps, 2.7%; branch 3 at q = (0, 0, 1/5), ×2, 18 cm⁻¹, 2.6 km/s, 16 ps, 2.4%; branch 1 at q = (1/9, 0, 2/5), ×12, 20 cm⁻¹, 1.4 km/s, 11 ps, 1.9%; branch 1 at q = (1/9, 0, 0), ×6, 11 cm⁻¹, 1.3 km/s, 14 ps, 1.9%. The modes nearest Γ also stand for the longer waves that the mesh misses, so their shares, and those of the lowest frequencies, depend on the mesh. The four-phonon rates are sampled at random, so the lifetime and share of a mode that is scattered mostly that way can be far off.", "It would be 21% higher without four-phonon scattering, the same with one isotope of each element, and the same by relaxation times. Tunnelling between modes gives 41% of it, or 0.41 W/(m K), which is left out of the shares of the heat above. Our own correction for the longest sound waves, which phono3py's mesh samples poorly, gives 7% of the conductivity. In grains of 100 nm, whose walls scatter every phonon, it is 0.95 W/(m K), or 94% as much. That includes 0.41 W/(m K) of tunnelling, which was calculated again with the walls' scattering added to the modes' widths. Of the heat in those grains, tunnelling aside, half is carried below 44 cm⁻¹ and nine tenths below 149, and the lowest three branches carry 53%. With tunnelling, the conductivity within such a grain is 1.16 W/(m K) along a, 1.16 along b and 0.54 along c. Tunnelling isn't calculated again for the mean values without four-phonon scattering and with one isotope of each element, but is held at 0.41 W/(m K).", "By the fitted force constants, the lowest optical mode at Γ is 42 cm⁻¹, moving the atoms mostly perpendicular to c, with 54% of its kinetic energy on Ir, 31% on F and 15% on Co; and the lowest mode of the waves that double the cell, at A, is 27 cm⁻¹, moving the atoms mostly perpendicular to c, with 44% of its kinetic energy on Ir, 25% on F, 18% on Ag and 13% on Co. Under 40 cm⁻¹ the fit can be off by tens of cm⁻¹, and can hide a weak instability. A mode can be low because its atoms are heavy, so these shares needn't show which atom is held most loosely.", "At 600 K its phonons are strongly damped. Heat then also shifts their frequencies, which is left out, and can change the value by a third or more.", "A separate calculation of its harmonic spectrum, by frozen waves, found no imaginary mode at its own wavevectors.", "The remaining notes are on the crystal's structure and ground state.", "The magnetic order is undecided, since the lowest states are too close to rank with confidence.", "The gap depends on the order: in r²SCAN+U and on the same k-points, another state, with a net moment of 3.0 μB per formula unit, has a gap that is 0.07 eV narrower."]}, "run_times": {"this_property": ["Drawing of randomly displaced supercells: 2 s on 4 vCPUs (AMD EPYC).", "r²SCAN+U single point, 82 runs (spin-polarised): from 22 s (54 atoms, 6 k-points) to 3.9 min (72 atoms, 2×2×2 k-mesh) on 16 vCPUs, summing to 91 min.", "PBEsol+U single point, 5 runs (18 atoms, spin-polarised): from 8 s (32 k-points, light settings) to 41 s (196 k-points) on 4 vCPUs (Intel Xeon), summing to 90 s.", "PBEsol+U search for the lowest filling of the orbitals, 2 runs (18 atoms, 12 k-points, spin-polarised, light settings): 11 to 51 s each on 4 vCPUs (Intel Xeon).", "PBEsol+U relaxation (18 atoms, 48 k-points, spin-polarised, 5 steps): 27 s on 4 vCPUs (Intel Xeon).", "PBEsol+U single point with band energies (18 atoms, 196 k-points, bands at 35 k-points, spin-polarised): 17 s on 16 vCPUs (Intel Xeon).", "PBEsol+U single point with band energies (18 atoms, 196 k-points, bands at 3 k-points, spin-polarised): 29 s on 4 vCPUs (Intel Xeon).", "PBEsol+U DFPT permittivity and Born charges with their ground state (18 atoms, 75 k-points, 144-point k-mesh for the field's response in a reduced basis, spin-polarised): 9.6 min on 16 vCPUs (Intel Xeon).", "phono3py and FourPhonon, phonon Boltzmann transport with three-phonon scattering and randomly sampled four-phonon processes, after a fit of force constants to given forces (18 atoms, 405 three-phonon q-points): 4.3 min on 16 vCPUs (Intel Xeon).", "Together these used 28 vCPU-hours."]}}